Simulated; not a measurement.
{"series": "Al(CH3)3Cl* + RuCl(CO)3* → Ru(CH3)Cl(CO)3* + Al(CH3)2Cl*, on the clean faces of conductors", "what_changes": "the face", "about": "These values are gathered from the members' own records, and the series may have further members that aren't given here. A pair of members is compared in the methods that have both. The methods disagree on it if two put it in opposite orders, each by more than any stated margin, and it's otherwise too close to tell if one is within that margin. Signs are counted likewise. A percentage is null where the mean size is within the margin. Agreement between methods doesn't show that they're right.", "quantities": [{"quantity": "the reaction's energy, in eV"}, {"quantity": "the barrier, as the rise from the reactants to the highest of them, the top and the products, in eV", "methods_and_checks": ["Plane-wave PAW DFT. rev-vdW-DF2 made the structures and vibrations, from starts that learned potentials proposed, and r²SCAN+rVV10, optB88-vdW and RPBE are single points on those structures. optB88-vdW is close kin to rev-vdW-DF2, so their agreement shows little, and RPBE has no dispersion, so it binds large fragments too weakly. A star marks what is adsorbed. Each fragment is alone in its cell on a clean face, where a film that grows is crowded and rough. Energies are electronic, with no zero-point energy unless they say so. Against 15 barriers of small molecules on Ru, Rh, Ir and NiAl, derived from measurements (three are those of functionals that match molecular beams, one of them RPBE), the mean absolute error was 0.41 eV (46% of the mean size) in rev-vdW-DF2, 0.50 (55%) in r²SCAN+rVV10, 0.35 (39%) in optB88-vdW and 0.16 (18%) in RPBE. On average rev-vdW-DF2 put the 7 from the gas 0.56 eV (77%) too low, the 5 splittings on the surface 0.29 eV (31%) too low and the 3 recombinations 0.28 eV (22%) too high. In rev-vdW-DF2, 29 differences between them of over 0.2 eV (0.87 on average) were 58% off, and 86% had the right sign. So rev-vdW-DF2 missed our pass mark (0.2 eV and 25%, with differences under 50% off and 85% right in sign). RPBE met it. Trends between faces are barely tested. No measured case had a halogen, a precursor or a large ligand, or was on Mo or a silicide. In all 26 whole reactions that were checked against tabulated enthalpies (of metal halides, carbonyls and RuO₄), all four methods put the way from the gaseous precursor to the film too far uphill, by a mean 1.6 to 1.9 eV a molecule (47% to 57% of the mean size). Their spread doesn't show this error, and how it's shared among the steps is unknown."], "members": [{"member": "Ru(0001)", "note": "On the lowest proposed path DFT couldn't converge this step's saddle, so the barrier is only an estimate, which may be too high or too low. Al(CH3)3Cl* is 1.31 eV higher in rev-vdW-DF2 in the lowest pose found with no bond past the usual limit. RuCl(CO)3* has a ligand that touches its Ru only by another atom than the usual C, which is 2.65 Å away. Ru(CH3)Cl(CO)3* has a ligand that touches its Ru only by another atom than the usual C, which is 2.68 Å away. ", "r²SCAN+rVV10": 2.6, "optB88-vdW": 2.19, "RPBE": 2.16}, {"member": "RuAl(100)", "rev-vdW-DF2": 1.27, "r²SCAN+rVV10": 1.3, "optB88-vdW": 1.15, "RPBE": 1.22}, {"member": "RuAl(110)", "note": "On the lowest proposed path DFT couldn't converge this step's saddle, so the barrier is only an estimate, which may be too high or too low. ", "rev-vdW-DF2": 1.13, "r²SCAN+rVV10": 1.46, "optB88-vdW": 0.96, "RPBE": 0.71}]}]}